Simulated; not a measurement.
{"material": "amorphous Al₆₀Si₂₅Sc₁₅ oxynitride with 50% N", "nominal_atomic_percent": {"Al": 26.09, "N": 28.26, "O": 28.26, "Sc": 6.52, "Si": 10.87}, "how_its_cells_were_made": "The learned potential PET-MAD-S 1.6 cooled 6 melts of about 100 atoms (starting temperature 3800 to 4300 K) at 83 to 94 K/ps, with its pressure corrected to DFT's, to 45% of their starting temperature, and then to 300 K in a few ps. VASP, in r²SCAN+rVV10 without spin, then relaxed each glass's atoms and volume at 0 K. Springs kept the hot anions from pairing. So fast a quench leaves more disorder than a real glass has, and the composition may really crystallise or unmix.", "cell": "Number 5 of 6. One cell's values scatter about the glass's.", "atoms_in_the_cell": {"Al": 25, "N": 28, "O": 28, "Sc": 7, "Si": 11}, "structure": {"method": "A learned potential's quench, last relaxed in r²SCAN+rVV10 by our DFT code.", "cubic_cell_side_angstrom": 10.321, "positions_angstrom": {"Al": [[4.38, 9.5, 1.41], [10.3, 2.48, 2.85], [1.31, 9.45, 7.1], [7.39, 5.69, 2.39], [6.73, 4.78, 9.58], [9.76, 9.95, 0.95], [5.58, 2.03, 0.79], [2.67, 8.69, 3.81], [4.83, 6.94, 3.24], [0.12, 6.73, 3.31], [10.24, 1.84, 6.12], [7.2, 8.82, 2.57], [6.39, 7.38, 7.92], [9.97, 9.81, 3.88], [1.91, 1.02, 2.01], [8.77, 2.41, 0.29], [5.01, 8.09, 5.89], [9.24, 5.15, 0.59], [7.23, 2.17, 6.89], [5.0, 3.96, 3.04], [3.41, 0.56, 9.3], [7.76, 7.39, 4.74], [1.63, 4.27, 7.4], [4.26, 2.7, 7.01], [0.64, 1.29, 9.02]], "N": [[7.05, 5.7, 7.95], [1.3, 3.15, 5.88], [0.04, 0.6, 2.42], [5.06, 9.86, 5.47], [9.3, 3.07, 4.18], [8.45, 3.92, 9.62], [1.85, 2.55, 3.13], [0.71, 3.17, 8.85], [7.32, 6.03, 0.57], [2.65, 4.28, 0.43], [2.57, 9.45, 8.43], [6.89, 7.98, 6.2], [10.28, 3.39, 1.17], [4.88, 0.44, 0.07], [10.18, 5.14, 7.41], [6.64, 7.15, 3.27], [3.54, 4.29, 4.33], [6.94, 1.78, 4.97], [1.98, 1.47, 0.09], [5.43, 3.52, 10.11], [9.7, 6.75, 9.95], [3.74, 7.28, 4.73], [7.46, 8.29, 9.04], [3.73, 1.86, 5.32], [8.95, 2.66, 7.13], [6.81, 4.09, 3.06], [8.27, 8.87, 1.12], [5.89, 3.32, 7.17]], "O": [[7.59, 4.55, 5.5], [7.32, 1.57, 0.75], [4.21, 8.26, 10.27], [3.95, 1.06, 7.62], [0.84, 8.41, 3.65], [1.07, 5.41, 3.93], [0.77, 0.78, 7.4], [4.81, 2.32, 2.41], [9.2, 5.89, 2.29], [3.29, 3.65, 8.18], [2.15, 7.05, 9.42], [5.79, 9.82, 2.52], [4.6, 7.79, 7.69], [2.39, 9.71, 5.61], [8.29, 9.06, 3.99], [0.78, 8.97, 0.42], [3.06, 10.19, 2.68], [4.38, 5.48, 2.29], [7.11, 0.56, 7.67], [3.78, 7.98, 2.3], [0.06, 8.3, 7.12], [2.54, 5.59, 6.61], [4.45, 5.77, 9.46], [1.39, 6.61, 1.52], [9.48, 0.85, 9.93], [9.65, 0.35, 5.35], [5.19, 5.67, 5.95], [9.31, 6.64, 4.78]], "Sc": [[9.25, 6.92, 7.75], [3.47, 6.49, 0.73], [5.3, 1.0, 3.93], [9.96, 4.69, 5.33], [7.47, 10.04, 5.86], [2.19, 4.6, 2.57], [7.01, 10.25, 9.61]], "Si": [[0.86, 7.39, 0.14], [7.63, 3.25, 4.31], [2.51, 2.89, 4.7], [3.6, 5.66, 5.43], [3.99, 4.21, 9.62], [1.39, 3.19, 0.11], [3.71, 0.33, 6.09], [6.43, 4.81, 6.66], [8.11, 7.5, 0.07], [3.4, 8.09, 8.84], [9.49, 3.8, 8.24]]}}, "density": {"method": "The volume that VASP's r²SCAN+rVV10 gave after the learned potential's quench.", "known_error": "It was 4% from the measured density (root mean square) in 45 oxide glasses and dense films.", "g_per_cm3": 3.23}, "thermal_conductivity": {"method": "Calculated by the harmonic theory of Allen and Feldman, in r²SCAN+rVV10 without spin, by our plane-wave PAW DFT code. That relaxed the cell's atoms again at its volume, to 0.003 eV/Å, and found its force constants by perturbation theory, at 500 eV and Γ. They were interpolated to 4×4×4 wavevectors, with the long-ranged forces of the Born charges. A mode's diffusivity sums its couplings to the others by the heat flux, and we gave that sum's delta function a Gaussian's standard deviation of 1.6 meV, which is four spacings of the lower half of the modes. The modes have Bose–Einstein statistics, and the structure is frozen at every temperature. Anharmonicity, the long free paths of sound waves, any electrons' heat and a film's interfaces are left out.", "known_error": "It usually reads low, and it failed its check on films. For about 55 bulk oxide glasses at room temperature, it gave a median 0.8 of the measured value, and 0.65 to 1.1 for eight in ten. About a quarter of those were measured as diffusivities, which we multiplied by our own heat capacities. For 19 oxide and nitride films the median was 0.8 too, but that range was 0.5 to 1.6, and it predicted the changes between one laboratory's films no better than assuming none. In–Zn and In–Ga–Zn oxides read 0.45 to 0.75, and no oxide of Hf or Zr could be checked. Other temperatures are nearly unchecked, and the cold values can be much lower still, as Si₃N₄'s was at 100 K.", "cautions": ["Some of these results are doubtful; see the notes after them."], "at_300_k_w_per_m_k": 1.31, "along_x_y_and_z_at_300_k_w_per_m_k": [1.32, 1.35, 1.27], "by_temperature_w_per_m_k": {"100 K": 0.52, "150 K": 0.814, "200 K": 1.03, "250 K": 1.2, "300 K": 1.31, "400 K": 1.47, "500 K": 1.55, "600 K": 1.61}, "notes_on_the_results": {"cautions": ["In this cell, halving or doubling the Gaussian changes the value at 100 K by 11%."]}}, "dielectric_response": {"method": "Perturbation theory in r²SCAN+rVV10 by our DFT code, on a shifted 2×2×2 mesh, with the ions' part from the harmonic modes at Γ. One soft mode can dominate that part in a cell.", "known_error": "These weren't themselves checked against measurements. In 356 oxide cells both constants were a median 2% above those of a method in VASP, whose static constant erred by about 25% against measured oxides. That one was 1.6 to 1.8 times too high for five of nine films with much La or Zr, and only 0.4 to 0.6 of the four highest measured constants, those of Nb₂O₅, SrTa₂O₆, LaLuO₃ and a bismuth borate.", "electronic_dielectric_constant": 3.86, "static_dielectric_constant": 11.2, "mean_born_charges_e": {"Al": 2.76, "N": -2.45, "O": -2.11, "Sc": 3.47, "Si": 3.14}}, "run_times": ["r²SCAN+rVV10 relaxation, perturbation theory with a field and Allen–Feldman sums in our DFT code (99 atoms): 312 s on 16 vCPUs (AMD EPYC)."]}